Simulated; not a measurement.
{"material": "amorphous SiO₂/largely crystalline HfO₂ with an oxide layer of Ga, at 10.9×10¹⁴ cations/cm²", "family": "thinner and thicker dipole layers between amorphous silica and largely crystalline hafnia", "design": {"dopant": "Ga", "codopant": null, "share": 50, "cations": 12}, "added_cations_1e14_per_cm2": {"Ga": 10.88}, "method": "Learned potentials made this structure. NEP89 quenched the two films, and PET-MAD relaxed them, and then, with every mass set to 25 u, melted the middle of the stack at 5000 K, held it at 3200 K for 4.5 ps, cooled it to 1400 K in 9 ps and then to 100 K, and relaxed it. r²SCAN at 500 eV (PAW, Γ point, dipole correction) then relaxed it for up to 12 steps, towards 0.12 eV/Å. Atoms tagged 0 stayed where the potentials put them, and those tagged 2 moved as one body. The undoped stacks' and crystalline oxides' values were calculated beforehand in the DFT code, with the same PAW files. A threshold shift is the vacuum step of a blank, which is the same stack with a layer of HfO₂, less this stack's. The blank's layer has as many cations as this one. What HSE06 adds to the blank is taken from a blank with eight. No cell was tested for whether bonds still join the silica to the hafnia.", "check_against_measurements": "At this dose the method failed its check. With La, Al and Y, mean shifts from the blank were 0.37 V off, where predicting no shift gives 0.29, though the three came out in the measured order. From the stack with no layer, which wasn't the check's zero, they were 0.20 V off. The measured values were interpolated or scaled from other doses, and the other elements and quantities are unchecked at this one. No measured shift was compared for Ga.", "limits": "There is no silicon channel, gate metal or fixed charge, and the layer was put at the interface by hand. The potentials have no explicit long-range electrostatics. PET-MAD's energies favour large dipoles more than r²SCAN's do, so it probably exaggerates differences between layers. The slab's free faces can set its gap. The melt's height is fixed by an assumed volume for each oxide, which the added thickness mostly repeats.", "note": "This is one small glass. Its step scatters from glass to glass by 0.6 to 1.2 V, depending on the layer, so only the mean of many is a prediction. A state's shares are as the DFT code divides it among the atoms, and another division would give other shares.", "zero_of_the_shifts": "The blank only adds HfO₂ to HfO₂, which should shift nothing, yet its vacuum step lies 0.41 ± 0.05 V from that of the stack with no layer, for an unknown cause. So the zero of these shifts is unsure by about that much, and those from the blank were mostly more negative than the measured ones.", "threshold_shift_of_all_cells_V": {"mean": 0.132, "standard_error": 0.076, "cells": 128, "mean_from_the_stack_with_no_layer": 0.542}, "r2SCAN": {"vacuum_step_hafnia_less_silica_eV": -2.784, "slab_gap_eV": 2.264, "highest_filled_state_shares": {"O": 0.95, "Si": 0.05, "Hf": 0.0, "Ga": 0.0}, "lowest_empty_state_shares": {"O": 0.39, "Si": 0.0, "Hf": 0.58, "Ga": 0.03}, "threshold_shift_V": 1.316, "largest_force_left_eV_per_angstrom": 0.116, "dopants": {"Ga": {"effective_coordination_number": 3.99, "oxygen_bond_angstrom": 1.864, "share_of_its_oxygens_on_Si": 0.37, "share_of_its_oxygens_on_Hf": 0.6}}, "Si_O_Si_bridges": 42, "oxygens_on_one_Si": 13, "O_O_bonds": 0}, "structure_from_the_learned_potentials": {"cell_angstrom": [10.5, 10.5, 30.0], "elements": "O O Si O O O O O O O Si O O O Si Si O O Si Si O O Si Si O O Si O Si Si O Si Si Si Si Si O Si Si O Si O Si O O O O O Si O O O O O O Si O O O O O O O Si O O Si O O O O O O Hf Hf Hf O O O Hf O O O O O Hf O O O Hf Hf Hf O O O Hf O O O O O Hf O O O O O O O Hf O O O O Hf O Hf O O Hf Hf O O O Hf O O O O O Hf O Hf Hf Hf Hf O Hf O O O Hf O Hf O O O Ga O O Ga Ga Ga O O Ga O O Ga Ga Ga O O O Ga O Ga O Ga O O Ga O O", "tags": "101000101101001011110110100000111000111111111010111100001000001000010111221122212111221111121222212112122121221211111212211122222221111211122221111111111111111111111111111111", "positions_angstrom": [[8.449, 8.675, 10.339], [10.096, 2.97, 6.34], [1.674, 9.938, 11.393], [10.276, 7.886, 8.463], [8.275, 9.634, 7.82], [0.673, 5.413, 7.581], [5.078, 6.909, 17.165], [6.567, 9.819, 5.675], [1.41, 6.4, 9.972], [1.438, 0.896, 12.092], [7.968, 6.648, 6.689], [4.43, 3.143, 14.042], [10.433, 0.871, 7.884], [6.603, 4.826, 8.681], [7.114, 8.375, 11.208], [10.237, 1.318, 6.33], [1.229, 6.741, 14.624], [8.138, 3.308, 13.912], [8.239, 4.203, 15.276], [1.578, 5.045, 10.964], [8.426, 7.992, 5.833], [3.755, 2.287, 11.38], [3.265, 3.288, 15.125], [3.906, 7.888, 8.239], [4.517, 8.13, 12.485], [9.047, 0.356, 5.705], [1.273, 0.52, 8.715], [5.052, 3.951, 6.859], [8.095, 9.594, 6.207], [8.754, 8.41, 8.771], [5.33, 4.384, 10.798], [4.425, 8.924, 11.087], [4.133, 3.46, 10.196], [2.573, 0.771, 6.175], [4.541, 2.48, 7.31], [5.128, 10.182, 6.34], [3.298, 10.055, 11.21], [2.012, 2.139, 11.241], [8.177, 2.196, 12.656], [6.629, 1.857, 12.293], [6.576, 5.305, 10.257], [5.952, 9.46, 10.813], [2.376, 5.79, 13.86], [2.845, 4.387, 9.998], [2.196, 5.844, 12.293], [2.347, 10.496, 7.611], [3.909, 3.996, 16.496], [4.578, 6.407, 8.09], [9.29, 3.928, 10.37], [10.429, 4.882, 10.896], [6.549, 6.866, 10.832], [7.975, 4.784, 10.754], [7.896, 7.128, 8.258], [5.435, 1.147, 7.022], [3.135, 2.264, 6.514], [9.962, 4.317, 7.302], [2.086, 4.369, 14.671], [4.354, 2.448, 8.916], [2.32, 7.533, 8.0], [6.473, 6.124, 6.332], [8.878, 5.3, 6.579], [1.109, 0.936, 5.495], [4.03, 8.117, 9.793], [0.96, 6.769, 8.475], [9.624, 3.639, 8.749], [4.681, 8.892, 7.225], [5.628, 5.337, 7.482], [1.74, 1.804, 9.643], [3.78, 10.468, 5.416], [9.012, 2.609, 11.293], [1.526, 3.498, 11.843], [1.034, 9.894, 9.885], [5.764, 5.612, 22.574], [7.019, 2.11, 24.155], [8.741, 4.015, 19.124], [5.578, 2.085, 20.409], [8.487, 5.614, 22.76], [5.765, 2.111, 22.573], [5.727, 0.362, 24.53], [0.568, 5.698, 16.52], [5.725, 7.367, 24.529], [9.763, 3.808, 20.859], [10.045, 7.328, 20.646], [2.05, 9.47, 15.4], [0.472, 3.863, 24.521], [9.604, 7.363, 23.048], [4.526, 9.021, 19.02], [7.646, 5.894, 19.53], [6.946, 0.555, 20.49], [3.371, 0.222, 18.814], [0.561, 9.53, 16.881], [7.021, 9.109, 24.155], [7.645, 8.65, 19.857], [3.24, 2.113, 22.769], [5.768, 9.108, 22.571], [9.602, 3.863, 23.047], [0.473, 0.362, 24.522], [6.02, 8.466, 15.273], [8.489, 9.112, 22.761], [4.669, 3.825, 21.036], [9.903, 9.413, 18.736], [4.351, 7.365, 23.059], [1.993, 8.851, 18.481], [8.169, 7.361, 24.578], [2.914, 3.863, 24.581], [3.823, 6.256, 14.418], [5.726, 3.865, 24.53], [1.761, 0.698, 17.654], [8.166, 3.863, 24.573], [1.764, 9.112, 24.155], [9.87, 2.271, 18.751], [0.472, 7.362, 24.522], [9.939, 9.091, 14.903], [9.696, 4.888, 15.381], [5.867, 5.399, 20.402], [1.844, 0.362, 20.323], [0.494, 2.028, 20.476], [0.515, 5.607, 22.565], [6.915, 3.475, 19.775], [1.765, 5.61, 24.154], [7.021, 5.613, 24.155], [2.204, 7.705, 20.744], [4.472, 0.322, 20.874], [1.295, 3.805, 17.284], [9.602, 0.364, 23.049], [3.237, 9.115, 22.769], [2.913, 0.363, 24.584], [3.238, 5.614, 22.768], [0.512, 2.111, 22.567], [8.168, 0.361, 24.576], [4.353, 0.364, 23.06], [9.767, 0.28, 20.885], [8.893, 7.391, 18.661], [0.812, 9.169, 20.33], [5.848, 9.199, 20.514], [4.354, 3.865, 23.058], [4.484, 5.367, 19.0], [3.011, 3.996, 18.524], [4.57, 10.462, 16.875], [0.514, 9.108, 22.567], [8.485, 2.112, 22.761], [1.766, 2.112, 24.153], [2.912, 7.363, 24.582], [3.356, 7.222, 18.981], [1.156, 8.774, 12.346], [2.589, 1.86, 15.45], [4.252, 2.102, 18.846], [1.007, 8.518, 14.099], [8.137, 3.179, 16.629], [7.362, 8.773, 12.839], [8.26, 1.348, 16.504], [1.044, 6.184, 20.85], [0.644, 2.115, 17.232], [4.964, 7.258, 20.807], [7.1, 5.358, 15.458], [3.994, 5.887, 16.171], [7.62, 8.076, 17.247], [7.399, 0.195, 15.321], [8.398, 10.408, 19.507], [6.631, 6.934, 16.188], [6.374, 9.754, 16.663], [2.516, 6.227, 17.267], [4.626, 0.199, 13.876], [10.052, 0.875, 16.408], [4.963, 1.845, 12.919], [2.008, 2.968, 19.856], [5.543, 9.032, 13.644], [10.46, 7.567, 17.11], [8.542, 9.914, 14.023], [8.984, 0.885, 13.139], [9.712, 5.473, 18.152], [3.467, 0.238, 15.396], [7.449, 0.383, 17.891], [2.046, 5.524, 19.56]]}, "structure_after_r2SCAN": {"cell_angstrom": [10.5, 10.5, 30.0], "elements": "O O Si O O O O O O O Si O O O Si Si O O Si Si O O Si Si O O Si O Si Si O Si Si Si Si Si O Si Si O Si O Si O O O O O Si O O O O O O Si O O O O O O O Si O O Si O O O O O O Hf Hf Hf O O O Hf O O O O O Hf O O O Hf Hf Hf O O O Hf O O O O O Hf O O O O O O O Hf O O O O Hf O Hf O O Hf Hf O O O Hf O O O O O Hf O Hf Hf Hf Hf O Hf O O O Hf O Hf O O O Ga O O Ga Ga Ga O O Ga O O Ga Ga Ga O O O Ga O Ga O Ga O O Ga O O", "tags": "101000101101001011110110100000111000111111111010111100001000001000010111221122212111221111121222212112122121221211111212211122222221111211122221111111111111111111111111111111", "positions_angstrom": [[8.437, 8.655, 10.336], [10.096, 2.97, 6.34], [1.668, 9.884, 11.353], [10.276, 7.886, 8.463], [8.275, 9.634, 7.82], [0.673, 5.413, 7.581], [5.236, 6.49, 17.026], [6.567, 9.819, 5.675], [1.378, 6.358, 9.967], [1.44, 0.827, 12.086], [7.968, 6.648, 6.689], [4.465, 2.83, 13.907], [10.433, 0.871, 7.884], [6.603, 4.826, 8.681], [7.123, 8.257, 11.177], [10.237, 1.318, 6.33], [1.368, 6.471, 14.507], [8.19, 2.902, 13.837], [8.333, 3.873, 15.125], [1.556, 4.986, 10.917], [8.426, 7.992, 5.833], [3.73, 2.216, 11.332], [3.301, 2.969, 14.97], [3.906, 7.888, 8.239], [4.437, 7.95, 12.473], [9.047, 0.356, 5.705], [1.273, 0.52, 8.715], [5.052, 3.951, 6.859], [8.095, 9.594, 6.207], [8.754, 8.41, 8.771], [5.289, 4.337, 10.801], [4.393, 8.818, 11.121], [4.098, 3.426, 10.185], [2.573, 0.771, 6.175], [4.541, 2.48, 7.31], [5.128, 10.182, 6.34], [3.302, 9.984, 11.261], [1.993, 2.084, 11.237], [8.227, 1.91, 12.486], [6.673, 1.658, 12.087], [6.567, 5.207, 10.263], [5.935, 9.354, 10.917], [2.528, 5.543, 13.746], [2.8, 4.322, 9.947], [2.302, 5.745, 12.204], [2.347, 10.496, 7.611], [4.01, 3.584, 16.34], [4.578, 6.407, 8.09], [9.293, 3.851, 10.367], [10.395, 4.834, 10.935], [6.567, 6.768, 10.806], [7.927, 4.607, 10.794], [7.896, 7.128, 8.258], [5.435, 1.147, 7.022], [3.135, 2.264, 6.514], [9.962, 4.317, 7.302], [2.17, 4.122, 14.562], [4.354, 2.448, 8.916], [2.32, 7.533, 8.0], [6.473, 6.124, 6.332], [8.878, 5.3, 6.579], [1.109, 0.936, 5.495], [4.025, 8.095, 9.79], [0.96, 6.769, 8.475], [9.624, 3.639, 8.749], [4.681, 8.892, 7.225], [5.628, 5.337, 7.482], [1.717, 1.793, 9.643], [3.78, 10.468, 5.416], [9.095, 2.462, 11.208], [1.518, 3.444, 11.836], [1.048, 9.869, 9.852], [5.808, 5.121, 22.267], [7.063, 1.619, 23.849], [8.808, 3.553, 18.754], [5.666, 1.615, 20.115], [8.531, 5.123, 22.454], [5.809, 1.619, 22.266], [5.771, -0.13, 24.223], [0.715, 5.301, 16.3], [5.769, 6.876, 24.223], [9.79, 3.314, 20.557], [10.091, 6.856, 20.364], [2.115, 9.159, 15.187], [0.516, 3.371, 24.215], [9.647, 6.871, 22.742], [4.611, 8.572, 18.718], [7.689, 5.421, 19.151], [7.0, 0.06, 20.256], [3.422, -0.242, 18.578], [0.597, 9.129, 16.631], [7.065, 8.618, 23.849], [7.712, 8.178, 19.586], [3.283, 1.622, 22.463], [5.811, 8.616, 22.265], [9.646, 3.371, 22.741], [0.517, -0.13, 24.216], [5.997, 8.164, 15.17], [8.533, 8.62, 22.455], [4.715, 3.341, 20.728], [9.961, 8.991, 18.471], [4.395, 6.874, 22.753], [2.069, 8.422, 18.257], [8.212, 6.869, 24.272], [2.958, 3.371, 24.275], [4.002, 5.896, 14.296], [5.77, 3.373, 24.224], [1.797, 0.265, 17.444], [8.21, 3.371, 24.267], [1.808, 8.62, 23.848], [9.959, 1.825, 18.426], [0.516, 6.871, 24.216], [9.991, 8.729, 14.721], [9.806, 4.512, 15.185], [5.951, 4.91, 20.091], [1.883, -0.11, 20.095], [0.521, 1.565, 20.16], [0.559, 5.115, 22.259], [6.997, 3.014, 19.526], [1.809, 5.119, 23.847], [7.064, 5.121, 23.848], [2.253, 7.222, 20.484], [4.527, -0.156, 20.578], [1.42, 3.392, 17.084], [9.646, -0.128, 22.743], [3.281, 8.624, 22.463], [2.957, -0.128, 24.278], [3.282, 5.123, 22.461], [0.556, 1.619, 22.261], [8.212, -0.13, 24.27], [4.397, -0.128, 22.754], [9.803, -0.191, 20.608], [8.978, 6.937, 18.376], [0.88, 8.704, 20.049], [5.912, 8.715, 20.218], [4.397, 3.374, 22.752], [4.57, 4.891, 18.725], [3.113, 3.495, 18.35], [4.593, 10.142, 16.668], [0.558, 8.616, 22.261], [8.529, 1.62, 22.454], [1.81, 1.621, 23.847], [2.955, 6.871, 24.276], [3.442, 6.777, 18.728], [1.113, 8.661, 12.201], [2.557, 1.561, 15.284], [4.318, 1.641, 18.59], [1.078, 8.196, 13.895], [8.239, 2.877, 16.528], [7.4, 8.522, 12.812], [8.361, 1.028, 16.328], [1.085, 5.71, 20.542], [0.801, 1.707, 16.872], [5.023, 6.781, 20.512], [7.208, 5.033, 15.278], [4.173, 5.454, 16.033], [7.776, 7.73, 16.976], [7.462, -0.083, 15.132], [8.45, 9.937, 19.253], [6.722, 6.627, 15.972], [6.414, 9.482, 16.456], [2.64, 5.871, 17.025], [4.715, -0.016, 13.753], [10.124, 0.517, 16.1], [5.02, 1.598, 12.732], [2.08, 2.479, 19.661], [5.588, 8.8, 13.554], [10.562, 7.15, 16.894], [8.628, 9.633, 13.857], [9.01, 0.553, 12.872], [9.864, 5.04, 17.939], [3.489, -0.053, 15.199], [7.514, 0.035, 17.683], [2.149, 5.044, 19.314]]}, "run_times": ["melt and quench of 2 cells with the learned potential PET-MAD, 64 runs (174 atoms): 2,351 to 6,699 s each on 4 vCPUs (AMD EPYC, Intel Xeon).", "r²SCAN relaxation, 128 runs (174 atoms): 99 to 1,350 s each on 16 vCPUs (AMD EPYC, Intel Xeon).", "HSE06 single point, 4 runs (174 atoms): 418 to 975 s each on 16 vCPUs (AMD EPYC, Intel Xeon)."]}